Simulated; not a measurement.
{"formula": "Rb2Cu2HfSe4", "space_group": "C2/m", "property": "relaxed structure and formation energy", "method": {"name": "r²SCAN+rVV10", "program": "dft"}, "notes": ["A learned potential took the relaxation's first steps, and DFT finished it. No distortion of lower symmetry was looked for, except any that an order of spins or orbitals brings, so the crystal may be unstable against one.", "The values with spin–orbit coupling rest on a further run, with no atom moved. All the others leave it out.", "The hull is built from a list of measured and predicted phases of these elements, in the same method. Most of those were relaxed by a learned potential and then loosely by DFT, which in a few left the potential's cell as it was.", "In our tests the cohesive energies of 22 transition metals missed by 0.4 eV per atom on average, and a compound carries its elements' errors in proportion.", "A label such as Se1 counts that element's sites, in the structure's order.", "The formation energy is relative to bcc Rb, fcc Cu, hcp Hf and trigonal Se.", "Our list of phases has no other structure of this formula, so none was compared.", "r²SCAN+rVV10 puts Cu's and Ag's filled d levels too high, so such a compound's gap is typically 0.6 to 1.1 eV too narrow, and can close."], "caution": "Some of these results are doubtful; see the notes after them.", "structure": {"cell": {"a": 14.503, "b": 3.939, "c": 7.964, "beta": 108.54}, "sites": [["Rb", "4i", 0.1356, 0, 0.5626], ["Cu", "4i", 0.3161, 0, 0.0136], ["Hf", "2a", 0, 0, 0], ["Se", "4i", 0.1923, 0, 0.1745], ["Se", "4i", 0.4814, 0, 0.2209]], "relaxed_in": "r²SCAN+rVV10", "before_relaxation": {"source": "a calculated one from the Alexandria database", "space_group": "C2/m", "cell": {"a": 14.688, "b": 3.994, "c": 8.098, "beta": 108.33}, "sites": [["Rb", "4i", 0.1366, 0, 0.5664], ["Cu", "4i", 0.3174, 0, 0.0128], ["Hf", "2a", 0, 0, 0], ["Se", "4i", 0.1912, 0, 0.1722], ["Se", "4i", 0.4822, 0, 0.2186]]}}, "values": {"formation_energy_eV_per_atom": -1.141, "energy_above_hull_meV_per_atom": 0, "cohesive_energy_eV_per_atom": 4.19, "band_gap_eV": 0.07, "gap_is_direct": true, "least_direct_gap_eV": 0.07, "density_g_per_cm3": 6.1, "volume_Å3_per_atom": 23.97, "magnetic_order": "none", "formation_energy_with_spin_orbit_eV_per_atom": -1.139, "band_gap_with_spin_orbit_eV": 0.07, "least_direct_gap_with_spin_orbit_eV": 0.07, "dimensions_of_bonding": 3, "is_polar": false, "nearest_neighbours_Å": {"Cu–Se": 2.44, "Hf–Se": 2.69, "Rb–Se": 3.34}, "neighbours": {"Rb": "7 Se at 3.34 to 3.52 Å", "Cu": "4 Se (1 at 2.44, 2 at 2.45 and 1 at 2.52 Å), 2 Cu at 2.71 Å and 2 Hf at 3.34 Å [CuSe₄ tetrahedron, angles 105 to 114°]", "Hf": "6 Se (2 at 2.69 and 4 at 2.71 Å) and 4 Cu at 3.34 Å [HfSe₆ octahedron, angles 87 to 93°]", "Se1": "3 Cu (2 at 2.45 and 1 at 2.52 Å), 1 Hf at 2.69 Å and 3 Rb (2 at 3.34 and 1 at 3.44 Å)", "Se2": "1 Cu at 2.44 Å, 2 Hf at 2.71 Å and 4 Rb (2 at 3.40 and 2 at 3.52 Å)"}, "shortest_distances_of_other_pairs_Å": {"Rb–Cu": 3.71, "Rb–Rb": 3.74, "Hf–Hf": 3.94}, "lowest_mixture_of_other_formulas": [{"formula": "RbCuHfSe3", "space_group": "P2_1/m", "share_of_atoms": 0.533, "formation_energy_eV_per_atom": -1.295, "structure_is_from": "Alexandria"}, {"formula": "RbCu2Se2", "space_group": "I4/mmm", "share_of_atoms": 0.222, "formation_energy_eV_per_atom": -0.65, "structure_is_by_analogy": true}, {"formula": "Rb4HfSe4", "space_group": "P4_2/nmc", "share_of_atoms": 0.2, "formation_energy_eV_per_atom": -1.502, "structure_is_from": "Alexandria"}, {"formula": "Cu", "share_of_atoms": 0.044}], "energy_above_that_mixture_meV_per_atom": -5}, "notes_on_the_results": {"notes": ["With a gap as narrow as this crystal's, r²SCAN+rVV10 can put the wrong valley lowest, as it does in Ge.", "Through its 4 Se, Cu shares edges with 2 Cu and 2 Hf, and corners with 2 Cu (Cu–Se–Cu 107°) and 1 Hf. Through its 6 Se, Hf shares edges with 4 Cu and 2 Hf, and corners with 2 Cu. That count leaves out Rb.", "The relaxed crystal is itself among the listed phases, one from Alexandria.", "No lower state came from starting with parallel spins.", "The band gap is direct, at Γ.", "Spin–orbit coupling changes the gap by at most a third, and on average narrows the direct gaps by under a third of the least one, so the bands are taken not to be inverted by it."], "on_the_method": {"known_error": "On compounds with a large volume per atom in our tests, it missed measured formation enthalpies by 0.06 eV per atom and volumes by 1.7% on average. Its competing phases and elements may have used any of our builds. Put on one zero, their energies agreed within 0.13 meV per atom in nine of ten, but about one magnetic run in fifty ended in another state."}}, "run_times": {"relaxation_and_ground_state": ["The learned potential PET-MAD, first guess at the structure, which DFT may not use (9 atoms): 14 s on 4 vCPUs (AMD EPYC).", "r²SCAN+rVV10 single point, 3 runs (9 atoms): from 24 s (135 k-points) to 34 s (48 k-points, spin-polarised) on 4 vCPUs (Intel Xeon), summing to 91 s.", "r²SCAN+rVV10 single point, 3 runs (9 atoms): from 14 s to 17 s (both of those: 160 k-points, spin-polarised, light settings) on 16 vCPUs (Intel Xeon), summing to 46 s.", "r²SCAN+rVV10 relaxation, 2 runs (9 atoms): 11 s (200 k-points, 2 steps) and 17 s (96 k-points, 5 steps) on 16 vCPUs (Intel Xeon).", "r²SCAN+rVV10 single point with band energies, 3 runs (9 atoms, 225 k-points): from 9 s (bands at 11 k-points) to 28 s (bands at 282 k-points) on 16 vCPUs (Intel Xeon), summing to 52 s.", "r²SCAN+rVV10+SOC single point with band energies, 2 runs (9 atoms, 135 k-points): 17 s (bands at 10 k-points) and 27 s (with a search for the band edges over many further k-points) on 16 vCPUs (Intel Xeon).", "Together these used 52 vCPU-minutes."]}}